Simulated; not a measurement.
{"formula": "SrSc4Al5", "space_group": "P4/mmm", "property": "electric field gradients and quadrupole couplings", "method": {"name": "r²SCAN", "program": "dft", "known_error": "In our tests on 74 crystals, 83 quadrupole couplings of various elements lay typically 10% from the measured ones, and within 25% four times in five, though small ones can be far off."}, "notes": ["The gradients are for atoms at rest. Vzz is the tensor's principal value of largest size. A coupling is the size of eQVzz/h, for the isotope's tabulated quadrupole moment Q (Stone, IAEA, INDC(NDS)-0833, 2021). A site's number counts its element's sites in the structure's order."], "caution": "Some of these results are doubtful; see the notes after them.", "structure": {"cell": {"a": 3.462, "c": 17.575}, "sites": [["Sr", "1a", 0, 0, 0], ["Sc", "2g", 0, 0, 0.2213], ["Sc", "2g", 0, 0, 0.4073], ["Al", "1d", 0.5, 0.5, 0.5], ["Al", "2h", 0.5, 0.5, 0.1319], ["Al", "2h", 0.5, 0.5, 0.3143]], "relaxed_in": "r²SCAN", "starting_structure": "a guess, made by putting other elements into a known structure and scaling its cell"}, "values": {"sites": {"Sr": {"Vzz_1e21_V_per_m2": -4.53, "asymmetry": 0.0, "isotope": "87Sr", "quadrupole_coupling_size_MHz": 33.4, "highest_NQR_line_MHz": 5.57}, "Sc1": {"Vzz_1e21_V_per_m2": 1.07, "asymmetry": 0.0, "isotope": "45Sc", "quadrupole_coupling_size_MHz": 5.7, "highest_NQR_line_MHz": 1.22}, "Sc2": {"Vzz_1e21_V_per_m2": -0.26, "asymmetry": 0.0, "isotope": "45Sc", "quadrupole_coupling_size_MHz": 1.38, "highest_NQR_line_MHz": 0.296}, "Al1": {"Vzz_1e21_V_per_m2": -0.05, "asymmetry": 0.0, "Vzz_axis": "along c (towards a neighbouring Al)", "isotope": "27Al", "quadrupole_coupling_size_MHz": 0.174, "highest_NQR_line_MHz": 0.052}, "Al2": {"Vzz_1e21_V_per_m2": -0.4, "asymmetry": 0.0, "Vzz_axis": "along c (towards a neighbouring Al)", "isotope": "27Al", "quadrupole_coupling_size_MHz": 1.43, "highest_NQR_line_MHz": 0.428}, "Al3": {"Vzz_1e21_V_per_m2": 0.2, "asymmetry": 0.0, "Vzz_axis": "along c (towards a neighbouring Al)", "isotope": "27Al", "quadrupole_coupling_size_MHz": 0.711, "highest_NQR_line_MHz": 0.213}}}, "ground_state": {"method": "r²SCAN", "program": "dft", "energy_above_hull_meV_per_atom": 65, "magnetic_order": "none"}, "notes_on_the_results": {"notes": ["By Löwdin's projections, Al1's p orbital along the axis of Vzz holds 0.83 electrons, and the two across it 0.84 each on average; Al2's p orbital along the axis of Vzz holds 0.79 electrons, and the two across it 0.77 each on average; Al3's p orbital along the axis of Vzz holds 0.80 electrons, and the two across it 0.84 each on average. These counts move charge from anions to cations, so they compare only between sites with like neighbours, and to about 0.03 electron. In our tests an imbalance of under 0.2 electron followed the gradient poorly.", "At Sr, Sc1 and Sc2, a coarser mesh of k-points may change the gradient by up to a quarter, or by 0.04 × 10²¹ V/m² where it is small."]}, "run_times": {"this_property": ["r²SCAN single point with electric field gradients, 2 runs (10 atoms): 7 s (900 k-points) and 10 s (1,944 k-points) on 16 vCPUs (AMD EPYC).", "r²SCAN single point (10 atoms, 392 k-points): 19 s on 4 vCPUs (AMD EPYC).", "Together these used 5.8 vCPU-minutes."]}}